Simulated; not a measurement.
{"formula": "CuSO4", "space_group": "P2_1/m", "property": "effective masses", "method": {"name": "r²SCAN+rVV10 without spin–orbit coupling or phonons, as the bare bands' conductivity masses, averaged over each edge's carriers at 300 K", "program": "The DFT code and BoltzTraP2 26.3.1"}, "notes": ["The layers lie in the ab plane.", "A carrier's mass is the harmonic mean over directions.", "The distance to the next band is the least at one k-point, among the states within 0.1 eV of the edge.", "The moments are held in their order, which a real crystal may have lost at 300 K. Another order, even of nearly the same energy, can halve or double a heavy mass.", "Values are capped at 50 mₑ. A heavier mass is only rough, and the interpolation's noise can make it far too light.", "The remaining notes are on the crystal's structure and ground state.", "Without a U, the gap in r²SCAN+rVV10 of a compound with moments on an open d shell can be several times too narrow.", "r²SCAN+rVV10 can choose the wrong magnetic order, or give one to a crystal that really has none."], "caution": "Some of these results are doubtful; see the notes after them.", "structure": {"cell": {"a": 4.704, "b": 6.708, "c": 4.658, "beta": 86.74}, "sites": [["Cu", "2a", 0, 0, 0], ["S", "2e", 0.3633, 0.25, 0.1871], ["O", "2e", 0.225, 0.25, 0.8918], ["O", "2e", 0.6716, 0.25, 0.1614], ["O", "4f", 0.2462, 0.0636, 0.3181]], "relaxed_in": "r²SCAN+rVV10", "starting_structure": "a calculated one from the Open Quantum Materials Database"}, "values": {"electron_mass_mₑ": 20, "electron_masses_by_direction_mₑ": {"along b": 8.1, "at 8° from [101]": "over 50", "at 7° from [10−1]": "over 50"}, "electron_mass_within_layers_mₑ": 15, "electron_density_of_states_mass_mₑ": 25, "effective_density_of_conduction_states_at_300_K_per_cm3": 3.2e+21, "distance_to_the_next_conduction_band_of_its_spin_eV": 0.0, "hole_mass_mₑ": 7.6, "hole_masses_by_direction_mₑ": {"at 15° from the normal to the bc plane": 5.1, "along b": 5.8, "at 15° from c": 40}, "hole_mass_within_layers_mₑ": 5.7, "hole_density_of_states_mass_mₑ": 7.1, "effective_density_of_valence_states_at_300_K_per_cm3": 4.8e+20, "distance_to_the_next_valence_band_of_its_spin_eV": 0.0}, "ground_state": {"method": "r²SCAN+rVV10", "program": "dft", "energy_above_hull_meV_per_atom": 103, "magnetic_order": "antiferromagnetic"}, "notes_on_the_results": {"notes": ["Electrons: 8.08 mₑ along b, 72 at 8° from [101] and 110 at 7° from [10−1], with a harmonic mean of 20.4. Within the layers the mass runs from 8.08 mₑ along b to 89 along a, with a harmonic mean of 14.8, or 13.9 with the heavier counted as 50. Their density-of-states mass, with all bands and valleys, is 25.2 mₑ. At the edge's own wavevector, the next band of its spin lies 0.03 eV higher. Among the states within 0.1 eV of the edge, that vertical distance falls to zero.", "The gap of these bands, 1.45 eV, is well under HSE06's, 3.94, but HSE06 can overstate the gaps of such compounds, so either may be the nearer.", "The magnetic cell is twice as large as the crystal's primitive cell. That folds the bands, so the next band can be the same one, brought from another wavevector.", "The remaining notes are on the crystal's structure and ground state.", "The crystal lies 103 meV per atom above another structure of this formula, a measured one (COD 9009830) in space group Pnma."], "on_the_method": {"known_error": "We have no test on magnets or on bands as narrow as its electrons' and holes', whose masses depend strongly on the functional, and whose real carriers often hop as small polarons."}}, "run_times": {"this_property": ["r²SCAN+rVV10 single point with band energies, 6 runs (24 atoms, 128 k-points, spin-polarised): from 13 s (bands at 19 k-points) to 1.8 min (bands at 320 k-points) on 16 vCPUs, summing to 4.6 min.", "BoltzTraP2, band interpolation and Boltzmann transport (24 atoms, 12 bands, 337 irreducible k-points): 7 s on 4 vCPUs (AMD EPYC).", "Together these used 75 vCPU-minutes."]}}